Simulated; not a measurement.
{"formula": "IO3", "space_group": "P-1", "property": "electric field gradients and quadrupole couplings", "method": {"name": "r²SCAN+rVV10", "program": "dft", "known_error": "In our tests on 74 crystals, 83 quadrupole couplings of various elements lay typically 10% from the measured ones, and within 25% four times in five, though small ones can be far off."}, "notes": ["The gradients are for atoms at rest. Vzz is the tensor's principal value of largest size. A coupling is the size of eQVzz/h, for the isotope's tabulated quadrupole moment Q (Stone, IAEA, INDC(NDS)-0833, 2021). A site's number counts its element's sites in the structure's order.", "Spin–orbit coupling is left out, which can move the gradients at and beside I. In our tests it moved some heavy elements' by next to nothing, and Bi's in Bi₂Se₃ by over half.", "The remaining notes are on the crystal's structure and ground state.", "The gap in r²SCAN+rVV10 is typically 20 to 30% too narrow, by our tests."], "caution": "Some of these results are doubtful; see the notes after them.", "structure": {"cell": {"a": 4.98, "b": 6.718, "c": 6.768, "alpha": 97.29, "beta": 96.67, "gamma": 104.88}, "sites": [["I", "2i", 0.0033, 0.1704, 0.1711], ["I", "2i", 0.2065, 0.3431, 0.7214], ["O", "2i", 0.1529, 0.6947, 0.3541], ["O", "2i", 0.2049, 0.0445, 0.6996], ["O", "2i", 0.2123, 0.366, 0.0195], ["O", "2i", 0.2238, 0.9817, 0.0853], ["O", "2i", 0.2569, 0.6869, 0.7997], ["O", "2i", 0.2658, 0.2901, 0.3931]], "relaxed_in": "r²SCAN+rVV10", "starting_structure": "a calculated one from the Materials Project"}, "values": {"sites": {"I1": {"Vzz_1e21_V_per_m2": 12.2, "asymmetry": 0.2, "Vzz_axis": "towards a neighbouring O", "isotope": "127I", "quadrupole_coupling_size_MHz": 202, "highest_NQR_line_MHz": 60.2}, "I2": {"Vzz_1e21_V_per_m2": -75.9, "asymmetry": 0.25, "Vzz_axis": "at 19° to its shortest bond (to O)", "isotope": "127I", "quadrupole_coupling_size_MHz": 1262, "highest_NQR_line_MHz": 374}, "O1": {"Vzz_1e21_V_per_m2": 16.7, "asymmetry": 0.08, "isotope": "17O", "quadrupole_coupling_size_MHz": 10.4, "highest_NQR_line_MHz": 3.1}, "O2": {"Vzz_1e21_V_per_m2": 16.5, "asymmetry": 0.63, "isotope": "17O", "quadrupole_coupling_size_MHz": 10.2, "highest_NQR_line_MHz": 2.88}, "O3": {"Vzz_1e21_V_per_m2": 16.0, "asymmetry": 0.69, "isotope": "17O", "quadrupole_coupling_size_MHz": 9.91, "highest_NQR_line_MHz": 2.76}, "O4": {"Vzz_1e21_V_per_m2": -14.9, "asymmetry": 0.95, "isotope": "17O", "quadrupole_coupling_size_MHz": 9.21, "highest_NQR_line_MHz": 2.46}, "O5": {"Vzz_1e21_V_per_m2": 17.8, "asymmetry": 0.28, "isotope": "17O", "quadrupole_coupling_size_MHz": 11.0, "highest_NQR_line_MHz": 3.25}, "O6": {"Vzz_1e21_V_per_m2": 17.6, "asymmetry": 0.31, "isotope": "17O", "quadrupole_coupling_size_MHz": 10.9, "highest_NQR_line_MHz": 3.21}}}, "ground_state": {"method": "r²SCAN+rVV10", "program": "dft", "energy_above_hull_meV_per_atom": 113, "magnetic_order": "none"}, "notes_on_the_results": {"notes": ["By Löwdin's projections, I1's p orbital along the axis of Vzz holds 0.83 electrons, and the two across it 0.82 each on average; I2's p orbital along the axis of Vzz holds 1.06 electrons, and the two across it 0.85 each on average. These counts move charge from anions to cations, so they compare only between sites with like neighbours, and to about 0.03 electron. In our tests such counts followed large changes of a gradient, but not always those of about 10%.", "Where the asymmetry is near 1, Vzz's sign and axis say little."]}, "run_times": {"this_property": ["r²SCAN+rVV10 single point with electric field gradients (16 atoms, 200 k-points): 16 s on 16 vCPUs (AMD EPYC).", "r²SCAN+rVV10 single point (16 atoms, 200 k-points): 22 s on 16 vCPUs (AMD EPYC).", "Together these used 10 vCPU-minutes."]}}